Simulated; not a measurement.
{"formula": "Zr9Mo4Fe", "space_group": "P6_3/mmc", "property": "magnetic ground state among collinear orders", "method": {"name": "r²SCAN", "program": "dft", "known_error": "On metals of V to Ni other than oxides and halides in our tests, it told rightly whether a magnet has a net moment or is an antiferromagnet in 82 of 96, made strong magnets' net moments 14% too large on average, and gave moments to 13 of 22 that have no magnetic order. Its competing phases and elements may have used one too. Put on one zero, their energies agreed within 0.13 meV per atom in nine of ten, but about one magnetic run in fifty ended in another state."}, "notes": ["The moments are spins alone, and a site's is that within a sphere whose radius is about 0.4 of its atom's shortest bond.", "A label such as Zr1 counts that element's sites, in the structure's order.", "Moments that are too large can reverse the polarisation's sign, as they do in iron.", "r²SCAN puts the magnetic metals Cr, Fe and Co too low in energy beside many of their compounds, so one that has been made can seem unstable, most of all where that element is among its competing phases.", "In our tests r²SCAN made most magnetic metals' net moments too large, a few by over half. A weak moment can be several times too large, and even a large one may not be real."], "caution": "Some of these results are doubtful; see the notes after them.", "structure": {"cell": {"a": 8.832, "c": 8.353}, "sites": [["Zr", "6h", 0.541, 0.082, 0.25], ["Zr", "12k", 0.2007, 0.4014, 0.0585], ["Mo", "2a", 0, 0, 0], ["Mo", "6h", 0.8902, 0.7804, 0.25], ["Fe", "2c", "1/3", "2/3", 0.25]], "relaxed_in": "r²SCAN", "starting_structure": "a calculated one from the Materials Project"}, "values": {"magnetic_order": "ferromagnetic", "kind_of_order_is_decided_in_this_method": false, "net_moment_μB_per_formula_unit": 1.11, "magnetisation_T": 0.046, "site_moments_μB": {"Zr1": 0.04, "Zr2": -0.06, "Mo2": 0.08, "Fe": 1.31}, "spin_polarisation_at_fermi_level_percent": -6, "list_of_orders": [{"order": "parallel spins", "energy_meV_per_magnetic_atom": 0}, {"order": "spins opposed in half of the Fe–Fe pairs at 6.59 Å", "energy_meV_per_magnetic_atom": 2.1}, {"order": "spins opposed in 1/3 of the Fe–Fe pairs at 6.59 Å", "energy_meV_per_magnetic_atom": 4.5}, {"order": "spins opposed in 2/3 of the Fe–Fe pairs at 6.59 Å", "energy_meV_per_magnetic_atom": 6.3}, {"order": "spins opposed in all of the Fe–Fe pairs at 6.59 Å", "energy_meV_per_magnetic_atom": 12.7}]}, "ground_state": {"method": "r²SCAN", "program": "dft", "energy_above_hull_meV_per_atom": 38}, "notes_on_the_results": {"notes": ["By their coarse meshes of k-points, the list's energies can be several meV off.", "The polarisation is averaged over about 0.1 eV, and is negative since it favours the minority spin.", "The magnetic order is undecided, since the lowest states are too close to rank with confidence. One of them has opposed spins and no net moment, and the values are for another.", "This is the lowest state found from nine collinear starts. The list's distances and energies, per Fe, are from rougher runs with fewer k-points, on the structure relaxed from parallel spins. With the full k-points, and relaxed only where that promised a gain, the best other state lies 2.1 meV per Fe higher. The list leaves out the state without moments, which lies at +36."]}}